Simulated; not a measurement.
{"formula": "ErAuIn", "space_group": "P-62m", "property": "Mössbauer parameters", "of": {"nucleus": "197Au"}, "method": {"name": "r²SCAN", "program": "our DFT code", "known_error": "Those of linear gold(I) were 11 to 38% too small, and those of square-planar gold(III) up to 1.9 mm/s off, most of all where the measured one is near zero."}, "notes": ["Spin–orbit coupling is left out, which can move the gradients at and beside Au and In. In our tests it moved some heavy elements' by next to nothing, and Bi's in Bi₂Se₃ by over half.", "The line was fitted to shifts from −1.47 to +2.45 mm/s, so one outside that range may be further off.", "The remaining notes are on the crystal's structure and ground state.", "Er is calculated as trivalent, with its 4f electrons held in the core, so their moment and levels are left out. Its PAW file is pslibrary's, regenerated with an added f projector that was set by agreement with VASP.", "The ground state's values with spin–orbit coupling are our DFT code's without it, plus the changes that VASP finds in r²SCAN, since our DFT code can't add it with our PAW files that hold 4f electrons in the core."], "caution": "Some of these results are doubtful; see the notes after them.", "structure": {"cell": {"a": 7.702, "c": 3.885}, "sites": [["Er", "3f", 0.4027, 0, 0], ["Au", "1a", 0, 0, 0], ["Au", "2d", "1/3", "2/3", 0.5], ["In", "3g", 0.7365, 0, 0.5]], "relaxed_in": "r²SCAN", "starting_structure": "a measured one from the Crystallography Open Database"}, "values": {"sites": {"Au1": {"isomer_shift_mm_per_s": null, "quadrupole_splitting_mm_per_s": 1.75, "Vzz_1e21_V_per_m2": 16.5, "asymmetry": 0, "Vzz_axis": "along c"}, "Au2": {"isomer_shift_mm_per_s": null, "quadrupole_splitting_mm_per_s": 2.05, "Vzz_1e21_V_per_m2": 19.4, "asymmetry": 0, "Vzz_axis": "along c"}}}, "ground_state": {"method": "r²SCAN", "program": "our DFT code", "energy_above_hull_meV_per_atom": 0, "magnetic_order_without_4f_moments": "none"}, "notes_on_the_results": {"notes": ["The parameters are for atoms at rest. Velocities are for the γ ray of 77.3 keV. The splitting has the sign of eQVzz, for the ground level's tabulated quadrupole moment Q of +547 mb (Stone, IAEA, INDC(NDS)-0833, 2021). A site's number counts its element's sites in the structure's order.", "At Au1 the isomer shift comes out as +4.44 mm/s.", "At Au1, a coarser mesh of k-points changes the quadrupole splitting by 0.20 mm/s.", "At Au2 the isomer shift comes out as +4.95 mm/s.", "By Löwdin's projections in our DFT code, Au1's d orbitals hold 9.54 electrons, and dxy + dx²−y² − (dxz + dyz)/2 − dz² is 0.00, with z along the axis of Vzz; Au2's d orbitals hold 9.53 electrons, and dxy + dx²−y² − (dxz + dyz)/2 − dz² is −0.02, with z along the axis of Vzz. These counts move charge from anions to cations, so they compare only between sites with like neighbours, and to about 0.03 electron. A positive imbalance makes Vzz more positive, but uneven p orbitals, which aren't counted, often outweigh it.", "The isomer shift is against a source in Pt, from the density at the nucleus by a straight line that is fitted to the measured shifts of 12 sites. It misses those by nearly a fifth of their range, so the shift isn't given as a value. Any hyperfine field from the 4f moments of Er is left out.", "The remaining notes are on the crystal's structure and ground state.", "Learned potentials relaxed some other structures of this formula and put them higher, and DFT didn't calculate them, so one may still be lower."]}, "run_times": {"this_property": ["Our DFT code, r²SCAN single point with electric field gradients (9 atoms, 2,541 k-points): 1.8 min on 4 vCPUs (Intel Xeon).", "Our DFT code, r²SCAN single point with electric field gradients on a coarser k-mesh as a check (9 atoms, 1,296 k-points): 1.8 min on 4 vCPUs (Intel Xeon).", "Our DFT code, r²SCAN single point (9 atoms, 637 k-points): 46 s on 4 vCPUs (AMD EPYC).", "Together these used 17 vCPU-minutes."]}}